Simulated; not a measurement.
{"formula": "Tl2BaSe2", "space_group": "R-3m", "property": "refractive index and optical absorption", "method": {"name": "r²SCAN with spin–orbit coupling, by independent particles, with the shift that would give HSE06's gap without the coupling, and without excitons, local fields or phonons", "program": "dft", "known_error": "In our tests it missed 15 measured gaps of compounds of Tl, Pb or Bi by 0.4 eV on average, mostly too low, and eight refractive indices were 4% too high."}, "notes": ["Each transition is smeared by 0.1 eV, which limits how well an onset is placed.", "The remaining notes are on the crystal's structure and ground state.", "The gap in r²SCAN+rVV10 is typically 20 to 30% too narrow, by our tests.", "With spin–orbit coupling a gap in r²SCAN+rVV10 is usually too narrow, so it needn't be nearer the real one than the gap without."], "caution": "Some of these results are doubtful; see the notes after them.", "structure": {"cell": {"a": 4.559, "c": 27.762}, "sites": [["Tl", "6c", 0, 0, 0.2069], ["Ba", "3a", 0, 0, 0], ["Se", "6c", 0, 0, 0.4024]], "relaxed_in": "r²SCAN+rVV10", "starting_structure": "a calculated one from the Alexandria database"}, "values": {"refractive_index_at_long_wavelengths": 2.85, "electronic_permittivity": 8.11, "refractive_index_at_589_nm": 3.39, "refractive_index_at_589_nm_by_polarisation": {"across c": 3.43, "along c": 3.32}, "birefringence_at_long_wavelengths": 0.079, "birefringence_at_589_nm": 0.11, "abbe_number": null, "onset_of_direct_absorption_at_1_per_μm_eV": 2.09, "onset_above_band_gap_eV": 0.28, "onset_of_direct_absorption_at_10_per_μm_eV": 2.49, "direct_absorption_at_589_nm_per_μm": 1.1, "efficiency_of_an_ideal_solar_cell_0.5_μm_thick_by_direct_absorption_percent": 20.5}, "ground_state": {"method": "r²SCAN+rVV10", "program": "dft", "energy_above_hull_meV_per_atom": 7, "magnetic_order": "none"}, "notes_on_the_results": {"notes": ["Every transition is moved up by 0.20 eV, which without the coupling would make the least direct gap 2.12 eV, as in HSE06. The coupling narrows r²SCAN's least direct gap by 0.31 eV, to 1.61 eV, which the shift makes 1.81 eV. The band gap is taken as 1.81 eV too, since the change in r²SCAN's would leave the one in HSE06 at 1.84 eV, above that direct gap.", "The absorption at 589 nm is rough: near that height above the edge, a sum on this k-mesh without the coupling is up to 90% off the converged absorption. The absorption that is given below without the coupling is the converged one.", "Some polarisation reaches 1 per μm at 2.02 eV, and at 2.11 eV all of them do, a spread of 0.08 eV. By axis, it is first reached at 2.11 eV across c and 2.02 eV along c.", "Up to 9 eV, the mean ε₂, smoothed by 0.1 eV, has peaks of 20 at 4.2 eV and 3.3 at 7.3 eV.", "Light of 589 nm lies above the direct gap, so the index there is the real part of a complex one, which we haven't tested and which can change fast with the wavelength. The mean index rises by 0.4181 from 656 to 486 nm, for an Abbe number of 5.7, which doesn't count, since the crystal absorbs at or near those wavelengths.", "Sunlight (AM1.5G) offers 19.3 mA/cm² above the band gap of 1.81 eV, of which a film 500 nm thick on a mirror, with no reflection at its front, absorbs 14.8. With only the radiative loss of a perfect absorber with that gap, a film's efficiency would be 20.5%.", "Without the coupling, by the same functional and shift, absorption would reach 1 per μm at 2.46 eV, which is 0.42 eV above its band gap of 2.04 eV; the spread between polarisations would be 0.21 eV; the index at 589 nm would be 3.17; a film's efficiency would be 12.6%.", "The remaining notes are on the crystal's structure and ground state.", "The crystal's strongest bonds, judged by their lengths, formed layers before its relaxation, and now form a three-dimensional network."]}, "run_times": {"this_property": ["r²SCAN single point, 2 runs (5 atoms): 5 s (50 k-points) and 5 s (256 k-points) on 4 vCPUs.", "r²SCAN single point with band energies, 2 runs (5 atoms, 50 k-points): 9 s (bands at 48 k-points) and 9 s (bands at 21 k-points) on 4 vCPUs (Intel Xeon).", "HSE06 single point with band energies (5 atoms, 50 k-points, bands at 3 k-points): 21 s on 16 vCPUs (Intel Xeon).", "r²SCAN+SOC single point with band energies (5 atoms, 50 k-points, with a search for the band edges over many further k-points): 7 s on 16 vCPUs (AMD EPYC).", "r²SCAN+SOC single point with independent-particle optics (5 atoms, 100 k-points, 12,500-point k-mesh for the optics, 138 bands): 6.6 min on 16 vCPUs (AMD EPYC).", "r²SCAN single point with independent-particle optics (5 atoms, 100 k-points, 12,500-point k-mesh for the optics, 69 bands): 44 s on 16 vCPUs (AMD EPYC).", "r²SCAN single point with independent-particle optics (5 atoms, 100 k-points, 69 bands, k·p interpolation between the k-points): 39 s on 4 vCPUs (Intel Xeon).", "Together these used 2.2 vCPU-hours."]}}